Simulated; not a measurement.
{"formula": "ScCrPd6", "space_group": "P4/mmm", "property": "surface energy and work function", "of": {"face": "(1 0 0)", "terminations": ["ScCrPd2, with 4 Pd at 1.96 Å beneath it as cut", "4 Pd, with ScCrPd2 at 1.96 Å beneath it as cut"]}, "method": {"name": "r²SCAN on a slab", "program": "dft", "known_error": "In our r²SCAN tests on four faces of Fe and Ni, work functions were 0.25 to 1.0 eV too low, and Fe's mean surface energy matched measurement; other magnets' are untested."}, "notes": ["The slab was started in the crystal's magnetic order, and no other was tried at the face.", "The surface stress is rough: in our test on one face of a metal, it went from 0.8 to 1.9 N/m with the mesh and the thickness.", "The moments are sizes, for each element's outermost atoms, however deep those lie. Each is within a sphere whose radius is about 0.4 of its atom's shortest bond, so a change in that bond at the face changes the value by that alone.", "The slab's two sides differ, so its energy and stress are their means, and any pair of numbers is in the order of the terminations.", "The slab is bare and stoichiometric. A learned potential (PET-OMat) chose its cut and starting positions, from which r²SCAN relaxed it, with its middle held. A reconstruction may have been missed, and no other thickness was tried.", "The remaining notes are on the crystal's structure and ground state.", "r²SCAN puts the magnetic metals Cr, Fe and Co too low in energy beside many of their compounds, so one that has been made can seem unstable, most of all where that element is among its competing phases.", "r²SCAN can give a metal moments that are too large, or that the real one lacks, and can choose the wrong order."], "structure": {"cell": {"a": 3.929, "c": 7.911}, "sites": [["Sc", "1a", 0, 0, 0], ["Cr", "1b", 0, 0, 0.5], ["Pd", "1c", 0.5, 0.5, 0], ["Pd", "1d", 0.5, 0.5, 0.5], ["Pd", "4i", 0, 0.5, 0.254]], "relaxed_in": "r²SCAN", "starting_structure": "a calculated one from the Alexandria database", "slab": {"atoms": 48, "thickness_A": 11.8, "surface_cell": {"a": 7.86, "b": 8.83, "gamma": 116.4}}}, "values": {"mean_surface_energy_J_per_m2": 1.74, "work_function_eV": [4.27, 4.78], "mean_tensile_surface_stress_averaged_over_directions_N_per_m": 1.7, "outer_atoms_move_out_from_slab_middle_A": [{"Pd": -0.01, "Sc": -0.06, "Cr": -0.06}, {"Pd": -0.07}], "moment_within_spheres_of_topmost_atoms_μB": [{"Cr": 3.76}, {"Cr": 3.31}], "their_moment_within_spheres_in_the_crystal_μB": [{"Cr": 3.48}, {"Cr": 3.48}]}, "ground_state": {"method": "r²SCAN", "program": "dft", "energy_above_hull_meV_per_atom": 14, "magnetic_order": "antiferromagnetic"}, "notes_on_the_results": {"notes": ["The cut breaks 25.7 Pd–Pd (2.77 to 2.81 Å), 12.9 Cr–Pd (2.77 to 2.78 Å) and 12.9 Sc–Pd (2.78 to 2.81 Å) bonds per nm², for the two new faces together."]}, "run_times": {"this_property": ["The learned potential PET-OMat, first guess at the structure, which DFT may not use (16 atoms): 7 s on 4 vCPUs (Intel Xeon).", "The learned potential PET-OMat, screening and relaxations of candidate slabs, 3 runs (at most 96 atoms): from 23 s (1 face) to 2.1 min (12 faces) on 16 vCPUs, summing to 3.0 min.", "r²SCAN relaxation in a fixed cell, 3 runs (spin-polarised, cell with vacuum, 4 steps): from 1.8 min (32 atoms, 49 k-points) to 6.8 min (80 atoms, 14 k-points) on 16 vCPUs (Intel Xeon), summing to 12 min.", "r²SCAN single point, 6 runs (spin-polarised): from 58 s (16 atoms, 833 k-points) to 9.7 min (16 atoms, 870 k-points) on 16 vCPUs, summing to 25 min.", "Together these used 11 vCPU-hours.", "These runs were for 3 cuts of its faces together."]}}